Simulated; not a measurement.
{"formula": "BiSb3Te6", "space_group": "R-3m", "property": "relaxed structure and formation energy", "method": {"name": "r²SCAN+rVV10", "program": "dft", "known_error": "On layered crystals in our tests, it missed measured formation enthalpies by 0.08 eV per atom and volumes by 1.9% on average. Its competing phases and elements may have used one too. Put on one zero, their energies agreed within 0.13 meV per atom in nine of ten, but about one magnetic run in fifty ended in another state."}, "notes": ["The values with spin–orbit coupling rest on a further run, with no atom moved. All the others leave it out. In our tests on four compounds of Pb, formation energies lay 0.12 eV per atom below measured enthalpies on average without the coupling, and 0.03 below with it.", "The hull is built from a list of measured and predicted phases of these elements, in the same method. Most of those were relaxed by a learned potential and then loosely by DFT, which in a few left the potential's cell as it was.", "Without spin–orbit coupling, which lowers free atoms of Tl, Pb, Bi and Po, the cohesive energy is too high.", "A label such as Te1 counts that element's sites, in the structure's order.", "The formation energy is relative to rhombohedral Bi, rhombohedral Sb and trigonal Te.", "Its band edges weren't searched for again with spin–orbit coupling, so its gap with that may be too wide. Its two gaps alone don't show whether spin–orbit coupling has inverted the bands.", "Without spin–orbit coupling, the gap in r²SCAN+rVV10 of a compound of Pb, Bi or Po can be far wider than the real one, as it is in PbTe and Bi₂Te₃.", "With spin–orbit coupling a gap in r²SCAN+rVV10 is usually too narrow, unless the bands are inverted, so it needn't be nearer the real one than the gap without."], "caution": "Some of these results are doubtful; see the notes after them.", "values": {"formation_energy_eV_per_atom": -0.167, "energy_above_hull_meV_per_atom": 0, "cohesive_energy_eV_per_atom": 2.76, "band_gap_eV": 0.37, "gap_is_direct": true, "least_direct_gap_eV": 0.37, "density_g_per_cm3": 6.66, "volume_Å3_per_atom": 33.43, "magnetic_order": "none", "formation_energy_with_spin_orbit_eV_per_atom": -0.142, "band_gap_with_spin_orbit_eV": 0.17, "least_direct_gap_with_spin_orbit_eV": 0.22, "dimensions_of_bonding": 2, "is_polar": false, "nearest_neighbours_Å": {"Sb–Te": 3.0, "Bi–Te": 3.06}, "neighbours": {"Bi": "6 Te (3 at 3.06 and 3 at 3.21 Å) [BiTe₆ octahedron, angles 84 to 93°]", "Sb": "6 Te (3 at 3.00, 1 at 3.17 and 2 at 3.19 Å) [SbTe₆ octahedron, angles 85 to 93°]", "Te1": "6 Sb at 3.17 Å", "Te2": "3 Sb at 3.00 Å", "Te3": "4 Sb at 3.19 Å and 2 Bi at 3.21 Å", "Te4": "2 Sb at 3.00 Å and 1 Bi at 3.06 Å"}, "lowest_mixture_of_other_formulas": [{"formula": "Sb2Te3", "space_group": "R-3m", "share_of_atoms": 0.75, "formation_energy_eV_per_atom": -0.128, "structure_is_from": "the Materials Project"}, {"formula": "Bi2Te3", "space_group": "R-3m", "share_of_atoms": 0.25, "formation_energy_eV_per_atom": -0.268, "structure_is_from": "the Materials Project"}], "energy_above_that_mixture_meV_per_atom": -4}, "measured": ["Measured on Bi(SbTe2)3 (alloy, R-3m): band gap 0.17 eV (FTIR absorption edge)."], "structure": {"cell": {"a": 8.628, "c": 31.106}, "sites": [["Bi", "6c", 0, 0, 0.3984], ["Sb", "18h", 0.1659, 0.8341, 0.9363], ["Te", "3a", 0, 0, 0], ["Te", "6c", 0, 0, 0.2162], ["Te", "9e", 0.5, 0, 0], ["Te", "18h", 0.1621, 0.8379, 0.1192]], "relaxed_in": "r²SCAN+rVV10", "before_relaxation": {"source": "an ordered model of a disordered alloy, made by putting other elements into a structure from the Materials Project or the Crystallography Open Database and relaxing it with the learned potential PET-OMat", "space_group": "R-3m", "cell": {"a": 8.784, "c": 33.101}, "sites": [["Bi", "6c", 0, 0, 0.3938], ["Sb", "18h", 0.1659, 0.8341, 0.9409], ["Te", "3a", 0, 0, 0], ["Te", "6c", 0, 0, 0.225], ["Te", "9e", 0.5, 0, 0], ["Te", "18h", 0.1615, 0.8385, 0.1102]]}}, "notes_on_the_results": {"notes": ["DFT reaches this structure both by itself and after a learned potential has taken the relaxation's first steps. No distortion of lower symmetry was looked for, except any that an order of spins or orbitals brings, so the crystal may be unstable against one.", "With a gap as narrow as this crystal's, r²SCAN+rVV10 can put the wrong valley lowest, as it does in Ge.", "Through its 6 Te, Bi shares edges with 9 Sb, and corners with 3 Bi (Bi–Te–Bi 180°). Through its 6 Te, Sb shares edges with 3 Bi and 6 Sb, and corners with 3 Sb (Sb–Te–Sb 180°).", "The strongest bonds, judged by their lengths, form layers, and the shortest contact between those is Te–Te at 3.87 Å.", "Another structure of this formula, one from the Materials Project in space group Cm, is level with the crystal, and has nearly the same volume.", "No moments survive from a start with parallel spins.", "The band gap is direct, at Γ."]}, "run_times": {"relaxation_and_ground_state": ["The learned potential PET-MAD, first guess at the structure, which DFT may not use (20 atoms): 13 s on 4 vCPUs (Intel Xeon).", "r²SCAN+rVV10 single point, 4 runs (20 atoms): from 9 s (25 k-points, light settings) to 23 s (16 k-points, spin-polarised) on 4 vCPUs (AMD EPYC), summing to 66 s.", "r²SCAN+rVV10 single point (20 atoms, 25 k-points, spin-polarised, light settings): 7 s on 16 vCPUs (AMD EPYC).", "r²SCAN+rVV10 relaxation, 4 runs (20 atoms): from 9 s (16 k-points, 6 steps) to 16 s (36 k-points, 7 steps) on 16 vCPUs (AMD EPYC), summing to 54 s.", "r²SCAN+rVV10 single point with band energies, 3 runs (20 atoms, 49 k-points): from 8 s (bands at 14 k-points) to 19 s (bands at 39 k-points) on 16 vCPUs (AMD EPYC), summing to 38 s.", "r²SCAN+rVV10+SOC single point with band energies (20 atoms, 25 k-points, bands at 7 k-points): 22 s on 16 vCPUs (AMD EPYC).", "Together these used 38 vCPU-minutes."]}}